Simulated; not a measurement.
{"material": "amorphous Ga₀.₆Y₀.₄O₀.₉₁N₀.₃₉ on InGaAs₂", "family": "amorphous insulators on silicon, germanium and other cubic channels", "design": {"channel": "InGaAs2", "host": "Ga", "guest": "Y", "share": 0.4, "nitrogen": 0.3}, "what": "one periodic stack of amorphous Ga₀.₆Y₀.₄O₀.₉₁N₀.₃₉ and InGaAs₂(001), with two interfaces", "formula": "Ga66In24Y28As40N30O72", "method": "A stack is periodic, with two abrupt interfaces on InGaAs₂(001), and has no native oxide, interlayer, hydrogen or fixed charge. Both of the channel's faces end in Ga and In. The insulator has just enough extra anions to take the electrons of the faces' cut bonds. The channel is an unstrained, ordered cell of eight atoms, and not a random alloy. The insulator was melted and quenched between the faces by the learned potential PET-MAD, with every mass set to 25 u, under restraints that keep the channel whole, its back bonds free of anions, the anions apart and the film unpolarised. Then r²SCAN relaxed it for up to about eight steps at one k-point, with the channel's inner planes held, and lined up the two sides by the potentials at their atoms. The insulator's edges are medians over 6 cells of the glass alone, which PET-MAD quenched and r²SCAN relaxed. They are from PBE0 with 1/ε∞ of exact exchange, in one snapshot of PET-MAD's zero-point and 300 K vibrations. The channel's edges are HSE06's at r²SCAN's lattice, with the valence edge raised as spin–orbit coupling raises r²SCAN's. The code is our DFT code, but for the channel's lattice and spin–orbit shift and the glass's ε∞, which are VASP's.", "check_against_measurements": {"summary": "This method failed its check, against internal photoemission from one group on 12 channels and photoemission from seven groups on silicon. Between channels, a change in the insulator's conduction edge over the channel's valence edge was 0.68 eV off (root mean square), where 0.5 was allowed and predicting no change gives 0.70. A change of insulator was 0.69 eV off for electrons, against 0.64, and 0.87 for holes, against 0.92. Without silica, both were about twice as far off as predicting no change. Against internal photoemission, the conduction edges of insulators other than silica lay 0.5 eV too low on silicon, on average, and 0.5 eV too high on germanium. Barriers for holes were 0.7 eV too high on average, and Al₂O₃'s and HfO₂'s on silicon 0.9 to 2.3 eV too high. Nine of the alloy channels weren't compared, SiGe among them. The channel's gap, which the barrier for electrons subtracts, is unchecked, as are the density, the permittivity and the bonds.", "properties": {}}, "caveats": ["The potential feels no long-range field, and it sets where the ions near the interface end up, and so the interface's dipole. Melting eight pairs again in r²SCAN moved their mean barriers by up to 0.7 eV, and the standard errors leave that out.", "A stack has a gap if r²SCAN gives it over 0.3 eV at its one k-point. The others are averaged in, and the mean is unsound if they are the majority.", "By our own rule, a cell is partly crystallised if its cations' strongest Bragg peak is over half a perfect crystal's. Glassy ones have 0.15 to 0.4 of it, and some lie between.", "The hybrid's gaps of these glasses can miss those of real films by about 2 eV either way. Silica's is 9.9 eV against a measured 8.9 (Afanas'ev and Stesmans, 2000)."], "this_stack": {"electron_barrier_ev": 1.584, "hole_barrier_ev": 1.713, "r2scan_gap_at_one_k_point_ev": 1.285}, "mean_of_all_stacks": {"electron_barrier_ev": 1.586, "hole_barrier_ev": 1.712, "percent_with_a_gap": 90.0}, "partly_crystallised": false, "strongest_bragg_peak_of_the_cations": 0.149, "mean_atom_of_the_channel_faces": {"bonds_to_insulator_anions": 1.75, "bonds_to_insulator_cations": 0.188, "bonds_along_the_face": 0.0, "share_with_under_four_bonds": 0.25}, "largest_force_left_ev_angstrom": 0.115, "quench_ps": 13.8, "structure_from_learned_potential": {"lattice_angstrom": [[11.782, 0.0, 0.0], [0.0, 11.782, 0.0], [0.0, 0.0, 34.779]], "sites_fractional": [["Ga", 0.0356, 0.0377, 0.4305], ["In", 0.2445, 0.2653, 0.4368], ["Ga", 0.0187, 0.5071, 0.4127], ["In", 0.2403, 0.7288, 0.4179], ["Ga", 0.494, 0.9894, 0.4095], ["In", 0.8148, 0.3118, 0.4398], ["Ga", 0.5034, 0.5054, 0.413], ["In", 0.776, 0.7462, 0.4357], ["As", 0.1325, 0.3682, 0.379], ["As", 0.3875, 0.1488, 0.3845], ["As", 0.1188, 0.8861, 0.3845], ["As", 0.3904, 0.6321, 0.3751], ["As", 0.6366, 0.3731, 0.3852], ["As", 0.89, 0.1421, 0.3898], ["As", 0.6354, 0.8642, 0.3823], ["As", 0.8884, 0.6392, 0.3797], ["Ga", 0.002, 0.2506, 0.3403], ["In", 0.2564, 0.009, 0.3411], ["Ga", 0.0066, 0.7605, 0.3389], ["In", 0.2515, 0.5003, 0.3363], ["Ga", 0.5091, 0.2561, 0.3398], ["In", 0.7593, 0.0104, 0.3419], ["Ga", 0.5117, 0.7592, 0.3365], ["In", 0.7535, 0.5058, 0.3391], ["As", 0.1151, 0.125, 0.2964], ["As", 0.385, 0.375, 0.2964], ["As", 0.1151, 0.625, 0.2964], ["As", 0.385, 0.875, 0.2964], ["As", 0.6151, 0.125, 0.2964], ["As", 0.885, 0.375, 0.2964], ["As", 0.6151, 0.625, 0.2964], ["As", 0.885, 0.875, 0.2964], ["Ga", 0.0, 0.0, 0.2541], ["In", 0.25, 0.25, 0.2541], ["Ga", 0.0, 0.5, 0.2541], ["In", 0.25, 0.75, 0.2541], ["Ga", 0.5, 0.0, 0.2541], ["In", 0.75, 0.25, 0.2541], ["Ga", 0.5, 0.5, 0.2541], ["In", 0.75, 0.75, 0.2541], ["As", 0.1151, 0.375, 0.2117], ["As", 0.385, 0.125, 0.2117], ["As", 0.1151, 0.875, 0.2117], ["As", 0.385, 0.625, 0.2117], ["As", 0.6151, 0.375, 0.2117], ["As", 0.885, 0.125, 0.2117], ["As", 0.6151, 0.875, 0.2117], ["As", 0.885, 0.625, 0.2117], ["Ga", 0.0, 0.25, 0.1694], ["In", 0.25, 0.0, 0.1694], ["Ga", 0.0, 0.75, 0.1694], ["In", 0.25, 0.5, 0.1694], ["Ga", 0.5, 0.25, 0.1694], ["In", 0.75, 0.0, 0.1694], ["Ga", 0.5, 0.75, 0.1694], ["In", 0.75, 0.5, 0.1694], ["As", 0.1151, 0.125, 0.127], ["As", 0.385, 0.375, 0.127], ["As", 0.1151, 0.625, 0.127], ["As", 0.385, 0.875, 0.127], ["As", 0.6151, 0.125, 0.127], ["As", 0.885, 0.375, 0.127], ["As", 0.6151, 0.625, 0.127], ["As", 0.885, 0.875, 0.127], ["Ga", 0.0037, 0.9962, 0.0822], ["In", 0.2545, 0.2462, 0.0834], ["Ga", 0.997, 0.5021, 0.0851], ["In", 0.2449, 0.7544, 0.0825], ["Ga", 0.5007, 0.9955, 0.0831], ["In", 0.7557, 0.2486, 0.0842], ["Ga", 0.497, 0.499, 0.0872], ["In", 0.7469, 0.7565, 0.0834], ["As", 0.1321, 0.3953, 0.0438], ["As", 0.373, 0.1, 0.0379], ["As", 0.1169, 0.8765, 0.033], ["As", 0.3861, 0.6206, 0.0461], ["As", 0.6108, 0.377, 0.0445], ["As", 0.8958, 0.1277, 0.039], ["As", 0.614, 0.8731, 0.0358], ["As", 0.8844, 0.6297, 0.0426], ["Ga", 0.0577, 0.2378, 0.01], ["In", 0.289, 0.9283, 0.9829], ["Ga", 0.0188, 0.7238, 0.9938], ["In", 0.2524, 0.5323, 0.9944], ["Ga", 0.5274, 0.2118, 0.0133], ["In", 0.7344, 0.0291, 0.9973], ["Ga", 0.4839, 0.7249, 0.9952], ["In", 0.7152, 0.5367, 0.0043], ["O", 0.0677, 0.3857, 0.9137], ["O", 0.3084, 0.9354, 0.5205], ["O", 0.0868, 0.7172, 0.7939], ["Ga", 0.0782, 0.5812, 0.7669], ["N", 0.5946, 0.1427, 0.6041], ["Y", 0.7362, 0.3006, 0.9437], ["Y", 0.9591, 0.7762, 0.8927], ["O", 0.327, 0.006, 0.9284], ["Ga", 0.7189, 0.9905, 0.5183], ["N", 0.5958, 0.6296, 0.9676], ["N", 0.9472, 0.4313, 0.4553], ["O", 0.4665, 0.7877, 0.5187], ["O", 0.9272, 0.5971, 0.7523], ["Y", 0.4651, 0.1829, 0.7037], ["Ga", 0.5057, 0.3376, 0.7867], ["Ga", 0.3057, 0.3146, 0.5368], ["O", 0.8236, 0.409, 0.8932], ["O", 0.2265, 0.9022, 0.5915], ["Ga", 0.0691, 0.3926, 0.495], ["O", 0.0589, 0.1889, 0.6077], ["O", 0.8631, 0.34, 0.764], ["Ga", 0.2266, 0.9555, 0.89], ["Ga", 0.9158, 0.8571, 0.4983], ["Y", 0.8651, 0.4182, 0.6307], ["Ga", 0.5219, 0.7464, 0.7828], ["Y", 0.6906, 0.5202, 0.8712], ["O", 0.9644, 0.7182, 0.4777], ["O", 0.3727, 0.4436, 0.7826], ["Ga", 0.3447, 0.5246, 0.4882], ["O", 0.1221, 0.0871, 0.8922], ["O", 0.0964, 0.0252, 0.5466], ["Ga", 0.4021, 0.895, 0.7251], ["O", 0.6574, 0.1612, 0.8934], ["N", 0.1997, 0.5596, 0.7318], ["N", 0.0292, 0.2629, 0.5235], ["Ga", 0.5455, 0.2857, 0.8809], ["O", 0.7204, 0.3814, 0.5893], ["O", 0.9797, 0.976, 0.4743], ["O", 0.2178, 0.356, 0.6903], ["O", 0.5025, 0.9029, 0.7657], ["Y", 0.2414, 0.7189, 0.6932], ["O", 0.1647, 0.7364, 0.538], ["N", 0.4095, 0.2848, 0.6529], ["Ga", 0.9868, 0.3192, 0.7933], ["N", 0.6379, 0.7312, 0.7463], ["O", 0.4168, 0.7956, 0.6797], ["Ga", 0.045, 0.1401, 0.934], ["N", 0.9407, 0.9542, 0.6318], ["N", 0.4561, 0.3288, 0.5598], ["O", 0.9861, 0.4827, 0.6784], ["N", 0.8946, 0.1859, 0.923], ["O", 0.4963, 0.8804, 0.5995], ["Y", 0.9767, 0.8139, 0.7561], ["O", 0.8446, 0.1926, 0.6348], ["O", 0.8246, 0.4364, 0.9712], ["Ga", 0.8228, 0.9914, 0.8115], ["Y", 0.2471, 0.6918, 0.9186], ["O", 0.3307, 0.1055, 0.6043], ["O", 0.8688, 0.9975, 0.8621], ["O", 0.5945, 0.4055, 0.9183], ["Y", 0.2361, 0.3362, 0.7543], ["Y", 0.39, 0.4707, 0.6528], ["O", 0.9419, 0.8646, 0.5516], ["O", 0.6486, 0.1621, 0.6931], ["Ga", 0.1132, 0.1357, 0.5054], ["Y", 0.9274, 0.0648, 0.575], ["O", 0.8826, 0.1083, 0.7114], ["N", 0.1163, 0.6215, 0.9679], ["O", 0.197, 0.9549, 0.8361], ["Ga", 0.8994, 0.5613, 0.4885], ["N", 0.0989, 0.1247, 0.6873], ["O", 0.4411, 0.9262, 0.4516], ["O", 0.2867, 0.8053, 0.747], ["Y", 0.6014, 0.6687, 0.6888], ["N", 0.6172, 0.1539, 0.9746], ["O", 0.3489, 0.8123, 0.8716], ["N", 0.5475, 0.3767, 0.8377], ["Ga", 0.6366, 0.4779, 0.4853], ["N", 0.5248, 0.5745, 0.6125], ["Y", 0.5137, 0.0563, 0.9254], ["Ga", 0.1388, 0.4894, 0.6848], ["N", 0.0158, 0.2822, 0.8431], ["O", 0.5823, 0.7778, 0.8311], ["Y", 0.7537, 0.1916, 0.7464], ["Ga", 0.9547, 0.0895, 0.6619], ["O", 0.816, 0.5874, 0.6119], ["N", 0.3504, 0.0274, 0.6984], ["O", 0.2714, 0.3799, 0.8639], ["N", 0.7462, 0.5971, 0.4755], ["O", 0.7606, 0.5567, 0.6963], ["O", 0.2175, 0.3707, 0.5797], ["Ga", 0.0314, 0.8372, 0.6525], ["Y", 0.9669, 0.5254, 0.9402], ["N", 0.04, 0.5373, 0.5197], ["O", 0.2654, 0.1651, 0.5282], ["N", 0.7724, 0.7083, 0.8827], ["Y", 0.3514, 0.9312, 0.6363], ["Ga", 0.5647, 0.7402, 0.6066], ["N", 0.3626, 0.7735, 0.9651], ["O", 0.0443, 0.7388, 0.6074], ["Y", 0.2517, 0.7825, 0.8154], ["Ga", 0.9402, 0.3052, 0.8881], ["O", 0.4287, 0.2156, 0.906], ["Y", 0.2665, 0.3109, 0.9213], ["Ga", 0.0928, 0.8491, 0.5693], ["Ga", 0.5898, 0.9974, 0.5802], ["N", 0.1437, 0.196, 0.9691], ["N", 0.1413, 0.1333, 0.4528], ["N", 0.7547, 0.8553, 0.4892], ["Ga", 0.7428, 0.7348, 0.8302], ["O", 0.6715, 0.7742, 0.6446], ["Ga", 0.6744, 0.8828, 0.7636], ["Ga", 0.4964, 0.5291, 0.9378], ["Y", 0.1128, 0.4718, 0.8567], ["O", 0.4385, 0.5614, 0.7057], ["O", 0.2237, 0.567, 0.6461], ["O", 0.7698, 0.9657, 0.9405], ["N", 0.0011, 0.7433, 0.6954], ["N", 0.3427, 0.4838, 0.9419], ["Ga", 0.6959, 0.162, 0.6437], ["N", 0.4922, 0.5214, 0.4653], ["O", 0.6991, 0.3345, 0.4872], ["O", 0.7005, 0.0358, 0.7777], ["Ga", 0.6827, 0.5404, 0.5881], ["Y", 0.711, 0.7809, 0.9369], ["Ga", 0.1902, 0.0014, 0.7039], ["Ga", 0.4673, 0.4927, 0.5649], ["O", 0.0095, 0.4347, 0.5967], ["Ga", 0.7968, 0.0729, 0.902], ["O", 0.7267, 0.5808, 0.8133], ["Ga", 0.1107, 0.6522, 0.4893], ["O", 0.6794, 0.7131, 0.5698], ["O", 0.4031, 0.2442, 0.7584], ["Y", 0.7572, 0.4985, 0.7591], ["O", 0.0997, 0.2142, 0.7708], ["O", 0.3989, 0.6583, 0.7933], ["N", 0.2501, 0.3876, 0.487], ["Ga", 0.3128, 0.7731, 0.5222], ["Y", 0.3903, 0.5086, 0.8451], ["O", 0.7391, 0.9427, 0.5749], ["Y", 0.0749, 0.1011, 0.8306], ["O", 0.0903, 0.9631, 0.7452], ["Y", 0.2096, 0.2194, 0.644], ["Y", 0.1295, 0.5679, 0.5809], ["Y", 0.6599, 0.2535, 0.5454], ["O", 0.345, 0.5671, 0.5415], ["Y", 0.8254, 0.7905, 0.6033], ["Ga", 0.4563, 0.9517, 0.5027], ["O", 0.9307, 0.0834, 0.7887], ["Ga", 0.0697, 0.3066, 0.5727], ["O", 0.0949, 0.4424, 0.7913], ["O", 0.018, 0.6092, 0.8867], ["O", 0.7933, 0.1243, 0.5331], ["O", 0.9067, 0.7344, 0.9522], ["Y", 0.6296, 0.7153, 0.5119], ["Ga", 0.9101, 0.6128, 0.6972], ["Ga", 0.4986, 0.7766, 0.8778], ["O", 0.1831, 0.878, 0.6677], ["O", 0.6055, 0.5241, 0.5375], ["O", 0.2397, 0.6162, 0.8541], ["O", 0.1241, 0.6023, 0.436], ["N", 0.8119, 0.8393, 0.7945], ["Ga", 0.2548, 0.0351, 0.5597], ["O", 0.1334, 0.838, 0.9079], ["O", 0.2759, 0.6802, 0.4778], ["Ga", 0.4528, 0.2264, 0.6048], ["N", 0.566, 0.039, 0.5268], ["Ga", 0.3553, 0.568, 0.7508], ["Ga", 0.0194, 0.1077, 0.7389], ["O", 0.6286, 0.3459, 0.7537], ["O", 0.5077, 0.612, 0.8867], ["O", 0.5693, 0.8768, 0.91]]}, "structure_after_r2scan": {"lattice_angstrom": [[11.782, 0.0, 0.0], [0.0, 11.782, 0.0], [0.0, 0.0, 34.779]], "sites_fractional": [["Ga", 0.0262, 0.0278, 0.4302], ["In", 0.2306, 0.2573, 0.4387], ["Ga", 0.0079, 0.4981, 0.4132], ["In", 0.2307, 0.7203, 0.4205], ["Ga", 0.4802, 0.9798, 0.4099], ["In", 0.8006, 0.304, 0.4393], ["Ga", 0.4906, 0.4965, 0.4125], ["In", 0.7625, 0.7353, 0.4352], ["As", 0.1265, 0.3638, 0.3794], ["As", 0.3829, 0.1462, 0.386], ["As", 0.1145, 0.8791, 0.3852], ["As", 0.3833, 0.6315, 0.3762], ["As", 0.6298, 0.3694, 0.3846], ["As", 0.8842, 0.1376, 0.3895], ["As", 0.6273, 0.8603, 0.3827], ["As", 0.8838, 0.6356, 0.38], ["Ga", 0.9979, 0.2468, 0.3403], ["In", 0.2528, 0.0053, 0.342], ["Ga", 0.004, 0.7566, 0.3392], ["In", 0.2479, 0.4968, 0.3371], ["Ga", 0.5044, 0.2519, 0.3397], ["In", 0.7551, 0.0064, 0.3424], ["Ga", 0.5069, 0.7552, 0.3366], ["In", 0.7501, 0.5027, 0.3394], ["As", 0.1151, 0.125, 0.2964], ["As", 0.385, 0.375, 0.2964], ["As", 0.1151, 0.625, 0.2964], ["As", 0.385, 0.875, 0.2964], ["As", 0.6151, 0.125, 0.2964], ["As", 0.885, 0.375, 0.2964], ["As", 0.6151, 0.625, 0.2964], ["As", 0.885, 0.875, 0.2964], ["Ga", 0.0, 0.0, 0.2541], ["In", 0.25, 0.25, 0.2541], ["Ga", 0.0, 0.5, 0.2541], ["In", 0.25, 0.75, 0.2541], ["Ga", 0.5, 0.0, 0.2541], ["In", 0.75, 0.25, 0.2541], ["Ga", 0.5, 0.5, 0.2541], ["In", 0.75, 0.75, 0.2541], ["As", 0.1151, 0.375, 0.2117], ["As", 0.385, 0.125, 0.2117], ["As", 0.1151, 0.875, 0.2117], ["As", 0.385, 0.625, 0.2117], ["As", 0.6151, 0.375, 0.2117], ["As", 0.885, 0.125, 0.2117], ["As", 0.6151, 0.875, 0.2117], ["As", 0.885, 0.625, 0.2117], ["Ga", 0.0, 0.25, 0.1694], ["In", 0.25, 0.0, 0.1694], ["Ga", 0.0, 0.75, 0.1694], ["In", 0.25, 0.5, 0.1694], ["Ga", 0.5, 0.25, 0.1694], ["In", 0.75, 0.0, 0.1694], ["Ga", 0.5, 0.75, 0.1694], ["In", 0.75, 0.5, 0.1694], ["As", 0.1151, 0.125, 0.127], ["As", 0.385, 0.375, 0.127], ["As", 0.1151, 0.625, 0.127], ["As", 0.385, 0.875, 0.127], ["As", 0.6151, 0.125, 0.127], ["As", 0.885, 0.375, 0.127], ["As", 0.6151, 0.625, 0.127], ["As", 0.885, 0.875, 0.127], ["Ga", 0.0015, 0.9964, 0.0818], ["In", 0.2551, 0.2445, 0.0835], ["Ga", 0.996, 0.5017, 0.0852], ["In", 0.2429, 0.7559, 0.0824], ["Ga", 0.4996, 0.9951, 0.0821], ["In", 0.7541, 0.2494, 0.0838], ["Ga", 0.4963, 0.4988, 0.0873], ["In", 0.7457, 0.7573, 0.0832], ["As", 0.1299, 0.3923, 0.0445], ["As", 0.3655, 0.096, 0.0373], ["As", 0.1103, 0.8723, 0.0328], ["As", 0.3831, 0.6199, 0.0467], ["As", 0.6055, 0.3744, 0.0442], ["As", 0.8898, 0.1254, 0.0385], ["As", 0.6098, 0.8697, 0.035], ["As", 0.8786, 0.6253, 0.0429], ["Ga", 0.0506, 0.2366, 0.0102], ["In", 0.2781, 0.9208, 0.9813], ["Ga", 0.0086, 0.7178, 0.9939], ["In", 0.2452, 0.5319, 0.9958], ["Ga", 0.522, 0.2067, 0.0139], ["In", 0.7289, 0.026, 0.9957], ["Ga", 0.478, 0.7222, 0.9948], ["In", 0.7077, 0.5353, 0.0041], ["O", 0.0552, 0.3787, 0.9137], ["O", 0.2941, 0.91, 0.5226], ["O", 0.0679, 0.7074, 0.7938], ["Ga", 0.0583, 0.5716, 0.7666], ["N", 0.5779, 0.1302, 0.6027], ["Y", 0.7223, 0.2979, 0.944], ["Y", 0.9503, 0.7653, 0.8937], ["O", 0.312, 0.0001, 0.9268], ["Ga", 0.6998, 0.9794, 0.5165], ["N", 0.5886, 0.6262, 0.967], ["N", 0.9348, 0.4201, 0.4554], ["O", 0.4546, 0.7682, 0.5171], ["O", 0.9078, 0.5903, 0.7519], ["Y", 0.4506, 0.1718, 0.7039], ["Ga", 0.4866, 0.3287, 0.7861], ["Ga", 0.2878, 0.2965, 0.5386], ["O", 0.81, 0.4058, 0.8932], ["O", 0.2097, 0.887, 0.5925], ["Ga", 0.0514, 0.3796, 0.4969], ["O", 0.0348, 0.1688, 0.6092], ["O", 0.8448, 0.3347, 0.7651], ["Ga", 0.2077, 0.9464, 0.8897], ["Ga", 0.9019, 0.8487, 0.4971], ["Y", 0.8442, 0.4048, 0.6323], ["Ga", 0.5058, 0.7332, 0.7821], ["Y", 0.6778, 0.5172, 0.8714], ["O", 0.9492, 0.7075, 0.478], ["O", 0.3526, 0.4336, 0.782], ["Ga", 0.3272, 0.5104, 0.489], ["O", 0.0958, 0.0705, 0.8929], ["O", 0.0822, 0.009, 0.5472], ["Ga", 0.3819, 0.883, 0.7249], ["O", 0.6427, 0.1575, 0.893], ["N", 0.1792, 0.5512, 0.7311], ["N", 0.0146, 0.2475, 0.5252], ["Ga", 0.5311, 0.2823, 0.8805], ["O", 0.7006, 0.3718, 0.59], ["O", 0.9681, 0.9695, 0.4747], ["O", 0.2053, 0.3493, 0.6885], ["O", 0.4846, 0.8878, 0.7647], ["Y", 0.2188, 0.711, 0.6924], ["O", 0.1461, 0.721, 0.5396], ["N", 0.3948, 0.2723, 0.653], ["Ga", 0.9703, 0.3104, 0.7935], ["N", 0.6223, 0.7162, 0.7458], ["O", 0.3951, 0.7829, 0.6796], ["Ga", 0.0311, 0.1382, 0.9343], ["N", 0.9187, 0.9503, 0.6318], ["N", 0.4389, 0.3189, 0.5601], ["O", 0.9683, 0.4744, 0.6783], ["N", 0.8797, 0.1833, 0.924], ["O", 0.4789, 0.8677, 0.5997], ["Y", 0.9582, 0.8046, 0.7557], ["O", 0.8243, 0.1942, 0.6331], ["O", 0.8143, 0.431, 0.9716], ["Ga", 0.7995, 0.9886, 0.8082], ["Y", 0.2402, 0.6834, 0.9186], ["O", 0.3171, 0.0912, 0.6039], ["O", 0.8547, 0.0091, 0.8577], ["O", 0.5806, 0.4022, 0.9178], ["Y", 0.218, 0.3242, 0.7529], ["Y", 0.368, 0.4575, 0.6515], ["O", 0.9243, 0.8546, 0.5507], ["O", 0.6321, 0.1528, 0.6919], ["Ga", 0.0981, 0.121, 0.5058], ["Y", 0.9073, 0.0507, 0.5729], ["O", 0.8688, 0.1171, 0.7075], ["N", 0.1073, 0.6162, 0.9687], ["O", 0.167, 0.9407, 0.8366], ["Ga", 0.8826, 0.5492, 0.4877], ["N", 0.0871, 0.1199, 0.687], ["O", 0.4192, 0.9115, 0.45], ["O", 0.2641, 0.7966, 0.7467], ["Y", 0.5826, 0.6522, 0.6885], ["N", 0.6088, 0.1491, 0.9745], ["O", 0.3338, 0.8088, 0.8704], ["N", 0.5302, 0.3708, 0.8368], ["Ga", 0.6186, 0.4663, 0.4847], ["N", 0.5088, 0.5625, 0.6127], ["Y", 0.4993, 0.0531, 0.9253], ["Ga", 0.1209, 0.4798, 0.6843], ["N", 0.9995, 0.2727, 0.8434], ["O", 0.566, 0.7674, 0.8303], ["Y", 0.7398, 0.1849, 0.7449], ["Ga", 0.9451, 0.0934, 0.6581], ["O", 0.8033, 0.5763, 0.6113], ["N", 0.3338, 0.017, 0.6987], ["O", 0.2597, 0.3778, 0.8655], ["N", 0.7295, 0.5848, 0.4741], ["O", 0.7429, 0.5413, 0.6955], ["O", 0.2033, 0.3358, 0.5847], ["Ga", 0.0099, 0.835, 0.6529], ["Y", 0.9578, 0.5168, 0.9413], ["N", 0.019, 0.525, 0.5209], ["O", 0.2524, 0.1467, 0.5277], ["N", 0.7606, 0.7065, 0.8822], ["Y", 0.3344, 0.9199, 0.6365], ["Ga", 0.5464, 0.7274, 0.6069], ["N", 0.3555, 0.7678, 0.9647], ["O", 0.0193, 0.7339, 0.6077], ["Y", 0.2331, 0.7738, 0.8149], ["Ga", 0.9256, 0.3006, 0.8883], ["O", 0.4159, 0.2136, 0.9073], ["Y", 0.2566, 0.3109, 0.9229], ["Ga", 0.0763, 0.8409, 0.5682], ["Ga", 0.571, 0.9847, 0.5789], ["N", 0.1333, 0.1944, 0.9685], ["N", 0.1292, 0.1235, 0.4534], ["N", 0.7418, 0.846, 0.4879], ["Ga", 0.7282, 0.7297, 0.8298], ["O", 0.6526, 0.761, 0.6453], ["Ga", 0.6551, 0.8713, 0.7616], ["Ga", 0.4853, 0.5273, 0.9376], ["Y", 0.0997, 0.4641, 0.8566], ["O", 0.4179, 0.5474, 0.7046], ["O", 0.2009, 0.5601, 0.6452], ["O", 0.7612, 0.9619, 0.9386], ["N", 0.9788, 0.7364, 0.6945], ["N", 0.3315, 0.4837, 0.943], ["Ga", 0.6789, 0.153, 0.6424], ["N", 0.4715, 0.4979, 0.4646], ["O", 0.6849, 0.3242, 0.487], ["O", 0.678, 0.0272, 0.7739], ["Ga", 0.668, 0.5308, 0.588], ["Y", 0.6993, 0.7795, 0.936], ["Ga", 0.1728, 0.9942, 0.704], ["Ga", 0.4528, 0.4826, 0.5648], ["O", 0.9916, 0.4174, 0.5985], ["Ga", 0.7836, 0.0725, 0.9006], ["O", 0.7134, 0.5745, 0.8137], ["Ga", 0.0934, 0.6391, 0.4906], ["O", 0.6631, 0.7006, 0.5707], ["O", 0.3842, 0.2342, 0.7578], ["Y", 0.7384, 0.49, 0.7594], ["O", 0.0804, 0.2074, 0.77], ["O", 0.3807, 0.6477, 0.792], ["N", 0.2317, 0.3752, 0.49], ["Ga", 0.3017, 0.7448, 0.5256], ["Y", 0.3765, 0.5041, 0.844], ["O", 0.7212, 0.931, 0.5739], ["Y", 0.0401, 0.0863, 0.832], ["O", 0.0664, 0.9565, 0.7442], ["Y", 0.1979, 0.2098, 0.6421], ["Y", 0.0893, 0.5678, 0.5844], ["Y", 0.6441, 0.2454, 0.5454], ["O", 0.3333, 0.5633, 0.5417], ["Y", 0.8063, 0.7832, 0.6039], ["Ga", 0.4376, 0.9287, 0.5017], ["O", 0.9029, 0.0854, 0.785], ["Ga", 0.0509, 0.2897, 0.5748], ["O", 0.0782, 0.4342, 0.7914], ["O", 0.0052, 0.5995, 0.8875], ["O", 0.7731, 0.1134, 0.5316], ["O", 0.8951, 0.7274, 0.9527], ["Y", 0.6213, 0.7062, 0.5121], ["Ga", 0.8907, 0.6037, 0.6969], ["Ga", 0.4835, 0.7737, 0.877], ["O", 0.162, 0.8716, 0.6679], ["O", 0.5902, 0.5131, 0.537], ["O", 0.2258, 0.6106, 0.8539], ["O", 0.1119, 0.593, 0.4371], ["N", 0.7932, 0.8345, 0.7933], ["Ga", 0.2426, 0.0169, 0.5594], ["O", 0.1226, 0.8272, 0.9105], ["O", 0.2603, 0.6655, 0.4794], ["Ga", 0.4378, 0.2142, 0.6047], ["N", 0.5457, 0.0197, 0.5254], ["Ga", 0.3347, 0.5572, 0.7497], ["Ga", 0.0007, 0.1041, 0.7369], ["O", 0.6102, 0.3375, 0.7532], ["O", 0.491, 0.6089, 0.8869], ["O", 0.5555, 0.874, 0.909]]}, "definitions": "The barrier for holes is the channel's valence edge less the insulator's, and that for electrons is the insulator's conduction edge less the channel's. By our own rule, the glass's valence edge passes over one filled level for every 20 anions, which in oxides usually puts it 0.2 to 0.7 eV under the highest, and with nitrogen can put it further. Its conduction edge passes over up to as many empty levels that are spread over fewer than ten atoms.", "run_times": ["r²SCAN and HSE06 on the channel's crystal in our DFT code (8 atoms): 279 s on 16 vCPUs (AMD EPYC).", "melt, quench and vibrations of the glass with PET-MAD, 6 runs (115 atoms): 2,278 to 2,410 s each on 4 vCPUs (AMD EPYC).", "r²SCAN relaxation of the glass in our DFT code, 6 runs (115 atoms): 124 to 442 s each on 16 vCPUs (AMD EPYC, Intel Xeon).", "levels of the glass in our DFT code, once with HSE06 and twice with dielectric-dependent PBE0, 6 runs (115 atoms): 286 to 561 s each on 16 vCPUs (AMD EPYC, Intel Xeon).", "melt and quench of the insulator on the channel with PET-MAD, 10 runs (260 atoms): 672 to 1,534 s each on 16 vCPUs (AMD EPYC, Intel Xeon).", "r²SCAN relaxation of the stack in our DFT code, 10 runs (260 atoms): 292 to 2,366 s each on 16 vCPUs (AMD EPYC, Intel Xeon)."]}